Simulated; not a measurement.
{"material": "amorphous SiO₂/largely crystalline HfO₂ with an oxide layer of Gd, at 10.9×10¹⁴ cations/cm²", "family": "thinner and thicker dipole layers between amorphous silica and largely crystalline hafnia", "design": {"dopant": "Gd", "codopant": null, "share": 50, "cations": 12}, "added_cations_1e14_per_cm2": {"Gd": 10.88}, "method": "Learned potentials made this structure. NEP89 quenched the two films, and PET-MAD relaxed them, and then, with every mass set to 25 u, melted the middle of the stack at 5000 K, held it at 3200 K for 4.5 ps, cooled it to 1400 K in 9 ps and then to 100 K, and relaxed it. r²SCAN in VASP at 420 eV (PAW, Γ point, dipole correction) then relaxed it for up to 12 steps, towards 0.12 eV/Å. Atoms tagged 0 stayed where the potentials put them, and those tagged 2 moved as one body. A threshold shift is the vacuum step of a blank, which is the same stack with a layer of HfO₂, less this stack's. The learned potential is poor for open 4f shells, so it melted Y in place of Gd, and only the DFT relaxation tells the two apart. There Gd is trivalent, with its 4f electrons held in the core, so their levels are left out of the gap. Our DFT code has no PAW file of Eu, Gd or Yb with 4f in the core, so VASP calculated these cells. The undoped ones are our DFT code's. The blank's layer has as many cations as this one. What HSE06 adds to the blank is taken from a blank with eight. No cell was tested for whether bonds still join the silica to the hafnia.", "check_against_measurements": "At this dose the method failed its check. With La, Al and Y, mean shifts from the blank were 0.37 V off, where predicting no shift gives 0.29, though the three came out in the measured order. From the stack with no layer, which wasn't the check's zero, they were 0.20 V off. The measured values were interpolated or scaled from other doses, and the other elements and quantities are unchecked at this one. Measured with Gd alone, in other stacks: about −0.35 V from a cap of unknown dose, though +0.11 V without the gate's silicon overlayer (Caraveo-Frescas et al., Applied Physics Letters, 2012).", "limits": "There is no silicon channel, gate metal or fixed charge, and the layer was put at the interface by hand. The potentials have no explicit long-range electrostatics. PET-MAD's energies favour large dipoles more than r²SCAN's do, so it probably exaggerates differences between layers. The slab's free faces can set its gap. The melt's height is fixed by an assumed volume for each oxide, which the added thickness mostly repeats.", "note": "This is one small glass. Its step scatters from glass to glass by 0.6 to 1.2 V, depending on the layer, so only the mean of many is a prediction. A state's shares are of its weight inside VASP's PAW spheres, and another division would give other shares.", "zero_of_the_shifts": "The blank only adds HfO₂ to HfO₂, which should shift nothing, yet its vacuum step lies 0.41 ± 0.05 V from that of the stack with no layer, for an unknown cause. So the zero of these shifts is unsure by about that much, and those from the blank were mostly more negative than the measured ones.", "threshold_shift_of_all_cells_V": {"mean": -0.701, "standard_error": 0.078, "cells": 128, "mean_from_the_stack_with_no_layer": -0.291}, "r2SCAN": {"vacuum_step_hafnia_less_silica_eV": 0.055, "slab_gap_eV": 3.37, "highest_filled_state_shares": {"Si": 0.0, "O": 0.95, "Hf": 0.05, "Gd": 0.0}, "lowest_empty_state_shares": {"Si": 0.03, "O": 0.22, "Hf": 0.12, "Gd": 0.64}, "threshold_shift_V": -1.742, "largest_force_left_eV_per_angstrom": 0.355, "dopants": {"Gd": {"effective_coordination_number": 5.45, "oxygen_bond_angstrom": 2.298, "share_of_its_oxygens_on_Si": 0.37, "share_of_its_oxygens_on_Hf": 0.51}}, "Si_O_Si_bridges": 42, "oxygens_on_one_Si": 12, "O_O_bonds": 0}, "structure_from_the_learned_potentials": {"cell_angstrom": [10.5, 10.5, 30.0], "elements": "Si O Si O O O O O O Si O O O O Si Si O Si O Si O O O O Si O Si Si O O Si O O Si Si Si O O O Si O Si O O O Si Si Si Si O O O O O O O O O O O Si Si O O Si O O Si O O O O Hf O O O O O O O O O O O Hf Hf Hf O Hf O O O O O Hf Hf O O Hf O Hf O O O Hf O O O O Hf Hf O O Hf O O O O Hf Hf O O Hf Hf O O Hf O O Hf O O O Hf Hf O O O Hf O Hf O Hf O O Gd O O O Gd Gd O Gd Gd O Gd Gd O O Gd Gd O O O O Gd O Gd O O O Gd O O", "tags": "111010101100101011100001100001100000100110101101111001101110001000011100111121222112111212221112212122221211222122212111211211122111122112212222111111111111111111111111111111", "positions_angstrom": [[4.562, 8.574, 17.117], [0.046, 0.824, 10.125], [2.5, 8.59, 11.398], [9.895, 1.526, 5.952], [5.545, 3.678, 12.522], [2.95, 8.216, 5.23], [3.66, 8.397, 12.49], [3.954, 6.67, 8.655], [8.863, 4.155, 12.705], [0.25, 0.317, 11.676], [7.539, 0.433, 5.184], [5.524, 9.154, 5.155], [1.577, 7.242, 11.381], [8.316, 4.594, 7.596], [6.285, 0.144, 10.58], [4.426, 3.384, 8.478], [3.763, 1.77, 12.078], [7.186, 4.83, 8.71], [1.894, 2.547, 10.324], [0.412, 2.685, 6.495], [1.203, 8.597, 7.142], [1.874, 0.763, 8.12], [1.94, 2.366, 6.079], [6.731, 6.37, 8.882], [5.299, 6.698, 9.592], [10.326, 4.081, 5.93], [7.068, 9.426, 5.626], [8.041, 10.284, 8.225], [0.317, 2.795, 8.124], [5.495, 8.291, 9.776], [2.229, 2.418, 11.923], [9.375, 7.399, 7.176], [2.1, 6.208, 6.725], [9.219, 7.242, 5.558], [4.06, 9.236, 5.885], [2.875, 1.327, 6.93], [2.289, 3.596, 13.047], [3.12, 4.274, 8.15], [8.546, 5.795, 5.233], [8.5, 5.14, 11.471], [5.009, 0.141, 9.545], [1.636, 7.568, 5.952], [4.956, 5.919, 10.919], [5.764, 4.244, 8.125], [7.782, 4.39, 10.178], [5.073, 2.62, 11.428], [8.265, 1.59, 6.061], [4.367, 9.201, 9.05], [0.55, 6.725, 10.249], [4.493, 3.148, 10.052], [7.648, 10.204, 9.786], [0.289, 7.352, 5.025], [3.415, 0.221, 5.886], [9.864, 5.895, 10.95], [2.979, 8.972, 9.871], [9.588, 9.929, 7.889], [9.092, 2.36, 14.682], [6.352, 1.673, 11.133], [6.286, 9.819, 11.976], [7.849, 1.303, 7.64], [10.303, 8.498, 7.939], [2.657, 5.803, 8.199], [1.385, 5.858, 9.194], [7.112, 9.356, 7.258], [8.732, 4.411, 6.052], [4.313, 8.902, 7.436], [8.168, 8.371, 5.024], [1.018, 1.737, 9.169], [1.474, 9.782, 11.788], [10.418, 8.031, 9.494], [4.19, 2.051, 7.576], [7.878, 3.098, 5.559], [2.277, 0.167, 16.286], [2.781, 8.383, 20.444], [4.242, 0.237, 21.108], [1.628, 4.73, 19.118], [0.626, 4.282, 24.975], [3.745, 5.552, 21.103], [4.127, 4.282, 24.975], [0.627, 9.531, 24.976], [9.379, 1.872, 22.966], [8.397, 8.27, 18.097], [5.707, 4.699, 14.802], [7.627, 9.53, 24.975], [8.517, 2.11, 17.932], [4.481, 7.155, 20.088], [5.921, 1.062, 16.782], [4.128, 9.53, 24.975], [2.387, 10.447, 20.301], [5.878, 9.848, 23.156], [5.876, 1.874, 22.966], [9.378, 9.847, 23.155], [4.799, 8.961, 18.66], [6.834, 2.96, 17.051], [1.395, 6.946, 19.712], [2.376, 8.38, 24.546], [4.124, 7.09, 24.913], [0.736, 7.219, 17.715], [9.378, 3.131, 24.548], [0.294, 3.11, 21.14], [4.128, 5.715, 23.445], [7.63, 4.281, 24.976], [7.63, 7.089, 24.916], [4.129, 1.84, 24.922], [9.51, 1.417, 20.872], [2.377, 4.599, 23.157], [6.058, 6.163, 19.025], [8.637, 8.736, 14.572], [9.378, 4.595, 23.153], [5.878, 3.13, 24.549], [9.378, 8.379, 24.547], [6.439, 0.881, 18.75], [0.628, 7.089, 24.92], [4.129, 0.468, 23.45], [2.372, 7.126, 22.962], [1.602, 2.135, 15.707], [0.628, 1.84, 24.921], [7.793, 5.713, 21.283], [6.045, 10.32, 20.36], [10.173, 9.265, 18.17], [2.379, 1.878, 22.967], [3.232, 6.682, 18.629], [9.423, 4.622, 20.824], [2.378, 3.132, 24.55], [0.717, 0.422, 21.284], [7.815, 5.884, 16.468], [2.181, 3.934, 20.922], [5.879, 4.598, 23.157], [5.878, 7.123, 22.964], [7.667, 7.026, 19.693], [8.543, 2.967, 19.874], [9.37, 5.859, 19.272], [6.391, 8.34, 20.535], [7.629, 0.465, 23.448], [0.627, 5.717, 23.446], [0.183, 8.534, 19.895], [8.036, 0.574, 16.575], [7.628, 1.839, 24.918], [0.629, 0.468, 23.449], [0.706, 5.67, 21.282], [7.63, 5.714, 23.446], [9.381, 7.123, 22.964], [5.878, 8.38, 24.545], [2.379, 9.851, 23.158], [3.906, 1.463, 16.938], [0.324, 3.537, 14.253], [7.538, 6.327, 12.088], [0.891, 1.618, 12.517], [0.37, 9.931, 16.273], [7.174, 3.217, 14.07], [2.538, 6.352, 16.59], [5.76, 1.56, 14.737], [2.065, 2.991, 17.826], [5.419, 6.039, 12.953], [3.194, 0.362, 14.541], [9.811, 5.463, 17.157], [7.258, 7.922, 15.968], [3.528, 4.292, 16.637], [6.168, 7.907, 13.92], [3.736, 2.659, 14.796], [4.849, 9.744, 13.716], [0.846, 5.205, 15.6], [9.456, 10.303, 12.47], [1.821, 0.062, 18.391], [3.068, 8.716, 16.474], [7.942, 8.472, 12.569], [10.034, 3.252, 17.474], [9.425, 0.236, 14.863], [7.717, 0.485, 21.276], [9.529, 0.59, 18.96], [2.658, 2.313, 19.888], [5.788, 4.966, 16.98], [5.028, 7.095, 16.591], [5.548, 9.573, 16.201]]}, "structure_after_r2SCAN": {"cell_angstrom": [10.5, 10.5, 30.0], "elements": "Si O Si O O O O O O Si O O O O Si Si O Si O Si O O O O Si O Si Si O O Si O O Si Si Si O O O Si O Si O O O Si Si Si Si O O O O O O O O O O O Si Si O O Si O O Si O O O O Hf O O O O O O O O O O O Hf Hf Hf O Hf O O O O O Hf Hf O O Hf O Hf O O O Hf O O O O Hf Hf O O Hf O O O O Hf Hf O O Hf Hf O O Hf O O Hf O O O Hf Hf O O O Hf O Hf O Hf O O Gd O O O Gd Gd O Gd Gd O Gd Gd O O Gd Gd O O O O Gd O Gd O O O Gd O O", "tags": "111010101100101011100001100001100000100110101101111001101110001000011100111121222112111212221112212122221211222122212111211211122111122112212222111111111111111111111111111111", "positions_angstrom": [[4.447, 8.668, 16.887], [0.06, 0.797, 10.069], [2.47, 8.53, 11.395], [9.895, 1.526, 5.952], [5.616, 3.737, 12.464], [2.95, 8.216, 5.23], [3.64, 8.274, 12.468], [3.954, 6.67, 8.655], [8.847, 4.076, 12.685], [0.267, 0.309, 11.615], [7.539, 0.433, 5.184], [5.524, 9.154, 5.155], [1.524, 7.2, 11.379], [8.316, 4.594, 7.596], [6.277, 0.197, 10.519], [4.426, 3.384, 8.478], [3.802, 1.813, 12.038], [7.184, 4.822, 8.705], [1.913, 2.534, 10.271], [0.412, 2.685, 6.495], [1.203, 8.597, 7.142], [1.874, 0.763, 8.12], [1.94, 2.366, 6.079], [6.751, 6.375, 8.851], [5.312, 6.681, 9.56], [10.326, 4.081, 5.93], [7.068, 9.426, 5.626], [8.041, 10.284, 8.225], [0.317, 2.795, 8.124], [5.492, 8.272, 9.78], [2.249, 2.425, 11.864], [9.375, 7.399, 7.176], [2.1, 6.208, 6.725], [9.219, 7.242, 5.558], [4.06, 9.236, 5.885], [2.875, 1.327, 6.93], [2.263, 3.664, 12.903], [3.12, 4.274, 8.15], [8.546, 5.795, 5.233], [8.454, 5.085, 11.473], [4.996, 0.13, 9.494], [1.636, 7.568, 5.952], [4.967, 5.847, 10.843], [5.764, 4.244, 8.125], [7.766, 4.358, 10.16], [5.12, 2.675, 11.401], [8.265, 1.59, 6.061], [4.357, 9.178, 9.051], [0.507, 6.684, 10.239], [4.472, 3.18, 10.046], [7.645, 10.192, 9.772], [0.289, 7.352, 5.025], [3.415, 0.221, 5.886], [9.812, 5.86, 10.931], [2.974, 8.94, 9.88], [9.588, 9.929, 7.889], [9.006, 2.511, 15.041], [6.376, 1.736, 10.998], [6.25, 9.887, 11.903], [7.849, 1.303, 7.64], [10.303, 8.498, 7.939], [2.657, 5.803, 8.199], [1.372, 5.855, 9.178], [7.112, 9.356, 7.258], [8.732, 4.411, 6.052], [4.313, 8.902, 7.436], [8.168, 8.371, 5.024], [1.022, 1.735, 9.149], [1.457, 9.737, 11.775], [10.392, 8.007, 9.488], [4.19, 2.051, 7.576], [7.878, 3.098, 5.559], [2.201, 0.307, 16.038], [2.883, 8.467, 20.235], [3.936, 0.381, 20.79], [1.566, 4.907, 18.892], [0.317, 4.448, 24.563], [3.517, 5.757, 20.815], [3.819, 4.449, 24.563], [0.318, 9.698, 24.564], [9.07, 2.039, 22.554], [8.488, 8.351, 17.872], [5.266, 4.708, 14.71], [7.319, 9.696, 24.563], [8.548, 2.262, 17.364], [4.5, 7.292, 19.897], [5.821, 1.125, 16.556], [3.82, 9.697, 24.563], [2.072, 10.396, 20.109], [5.57, 10.014, 22.744], [5.567, 2.041, 22.554], [9.07, 10.014, 22.743], [4.761, 9.097, 18.405], [6.746, 3.056, 16.679], [1.504, 7.016, 19.576], [2.068, 8.547, 24.134], [3.816, 7.257, 24.501], [0.719, 7.366, 17.597], [9.07, 3.297, 24.136], [0.023, 3.234, 20.761], [3.819, 5.882, 23.033], [7.321, 4.448, 24.564], [7.321, 7.256, 24.504], [3.82, 2.007, 24.51], [9.208, 1.559, 20.426], [2.069, 4.766, 22.745], [6.068, 6.451, 18.702], [8.656, 8.729, 14.405], [9.07, 4.761, 22.741], [5.569, 3.297, 24.137], [9.07, 8.546, 24.134], [6.204, 1.035, 18.487], [0.319, 7.255, 24.507], [3.82, 0.635, 23.038], [2.063, 7.293, 22.55], [1.478, 2.215, 15.494], [0.32, 2.006, 24.509], [7.529, 5.826, 20.92], [5.756, 10.484, 20.061], [10.295, 9.37, 17.946], [2.071, 2.045, 22.555], [3.266, 6.795, 18.398], [9.15, 4.713, 20.451], [2.069, 3.299, 24.138], [0.388, 0.6, 20.935], [7.649, 5.87, 15.997], [1.899, 3.97, 20.668], [5.57, 4.765, 22.745], [5.57, 7.29, 22.552], [7.629, 7.278, 19.491], [8.367, 3.102, 19.344], [9.146, 5.982, 18.972], [6.3, 8.548, 20.294], [7.32, 0.632, 23.036], [0.319, 5.884, 23.034], [0.451, 8.786, 19.716], [7.819, 0.544, 16.259], [7.319, 2.006, 24.506], [0.321, 0.634, 23.037], [0.426, 5.784, 20.929], [7.321, 5.881, 23.034], [9.072, 7.29, 22.552], [5.569, 8.547, 24.133], [2.07, 10.018, 22.746], [3.798, 1.538, 16.679], [0.255, 3.626, 14.152], [7.49, 6.244, 12.106], [0.909, 1.609, 12.443], [0.304, 10.006, 16.04], [7.094, 3.429, 14.229], [2.454, 6.491, 16.368], [5.672, 1.646, 14.51], [1.869, 3.11, 17.618], [5.238, 6.15, 12.918], [3.024, 0.4, 14.288], [9.684, 5.719, 16.876], [7.203, 8.057, 15.827], [3.393, 4.383, 16.527], [6.166, 7.982, 13.767], [3.708, 2.87, 14.659], [4.788, 9.857, 13.615], [0.77, 5.386, 15.342], [9.416, 10.356, 12.342], [1.684, 0.099, 18.161], [2.949, 8.845, 16.285], [7.906, 8.447, 12.418], [10.042, 3.53, 17.228], [9.365, 0.291, 14.647], [7.452, 0.649, 20.895], [9.418, 0.744, 18.524], [2.413, 2.403, 19.649], [5.589, 5.079, 16.897], [4.9, 7.202, 16.307], [5.407, 9.667, 15.943]]}, "run_times": ["melt and quench of 2 cells with the learned potential PET-MAD, 64 runs (174 atoms): 2,160 to 6,438 s each on 4 vCPUs (AMD EPYC, Intel Xeon).", "r²SCAN relaxation in VASP, 128 runs (174 atoms): 1,332 to 7,507 s each on 16 vCPUs (AMD EPYC, Intel Xeon).", "HSE06 single point in VASP, 4 runs (174 atoms): 1,498 to 1,744 s each on 16 vCPUs (AMD EPYC)."]}